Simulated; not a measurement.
{"formula": "CrTa2SeS5", "space_group": "Cm", "property": "band gap", "method": {"name": "HSE06, without phonons or spin–orbit coupling", "program": "dft", "known_error": "In our tests HSE06 and r²SCAN disagreed on which magnets are half-metals, as on Co₂MnSi and Co₂FeSi, and we have no test of one spin's gap against measurement."}, "notes": ["HSE06 exaggerates a metal's splitting of the spins, and can make a half-metal of one that really has no such gap, or no moments.", "The calculation keeps the crystal's symmetry, so it could miss a gap that needs orbitals or charges to order, or atoms to pair.", "The remaining notes are on the crystal's structure and ground state.", "Without a U, r²SCAN+rVV10 can turn an insulating sulfide or selenide with moments into a metal, as r²SCAN did GaV₄S₈ in our tests, though most such metals had no gap in HSE06 either.", "r²SCAN+rVV10 can give a metal moments that are too large, or that the real one lacks, and can choose the wrong order."], "caution": "The crystal's structure or ground state is in some doubt; see the notes after the results.", "values": {"band_gap_eV": 0.0, "gap_of_one_spin_eV": 1.82}, "structure": {"cell": {"a": 5.733, "b": 9.892, "c": 6.466, "beta": 106.59}, "sites": [["Cr", "2a", 0, 0, 0], ["Ta", "4b", 0.0068, 0.3314, -0.0002], ["Se", "2a", 0.2432, 0, 0.7288], ["S", "2a", 0.4066, 0, 0.2376], ["S", "4b", 0.2625, 0.3369, 0.7543], ["S", "4b", 0.4198, 0.3364, 0.2457]], "relaxed_in": "r²SCAN+rVV10", "starting_structure": "a calculated one, made by putting other elements into a structure from the Materials Project or the Crystallography Open Database and relaxing it with the learned potential PET-OMat"}, "ground_state": {"method": "r²SCAN+rVV10", "program": "dft", "energy_above_hull_meV_per_atom": 72, "band_gap_eV": 0.0, "band_gap_with_spin_orbit_eV": 0.0, "magnetic_order": "ferromagnetic", "kind_of_order_is_decided_in_this_method": false}, "notes_on_the_results": {"notes": ["It is a half-metal in HSE06: the majority spin has a gap of 1.82 eV, with the Fermi level about 0.9 eV above the gap's lower edge.", "In r²SCAN+rVV10 it is a half-metal too.", "The remaining notes are on the crystal's structure and ground state.", "The magnetic order is undecided, since the lowest states are too close to rank with confidence."]}, "run_times": {"this_property": ["HSE06 single point with band energies, 3 runs (9 atoms, 100 k-points, spin-polarised): from 3.6 min (bands at 1 k-point) to 32 min (bands at 10 k-points) on 16 vCPUs (AMD EPYC), summing to 42 min.", "PBEsol+U single point, 5 runs (9 atoms, 18 k-points, spin-polarised): 8 to 47 s each on 4 vCPUs (AMD EPYC), summing to 2.2 min.", "PBEsol+U search for the lowest filling of the orbitals (9 atoms, 18 k-points, spin-polarised, light settings): 41 s on 4 vCPUs (AMD EPYC).", "PBEsol+U single point (9 atoms, 18 k-points, spin-polarised): 10 s on 4 vCPUs (AMD EPYC).", "Together these used 11 vCPU-hours."]}}